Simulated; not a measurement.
{"formula": "KAuS5", "space_group": "Ibam", "property": "point defect", "of": {"defect": "Cl on S's site", "site": ["S", "8j", 0.0669, 0.161, 0]}, "method": {"name": "HSE06 supercell at one k-point, with the atoms held where r²SCAN left them after a search in PBEsol, and corrected for its size", "program": "VASP 6.6.1, with our DFT code for the band gap and the permittivities, and pydefect 0.10.1 for the correction"}, "notes": ["Each charge's spin was chosen at a k-point that splits degenerate levels, and in PBEsol unless another came close there, so a higher one may be the true one. Only the nearest neighbours are listed, so longer bonds may be left out.", "The remaining notes are on the crystal's structure and ground state.", "The gap in r²SCAN is typically 20 to 30% too narrow, by our tests."], "caution": "Some of these results are doubtful; see the notes after them.", "structure": {"cell": {"a": 8.463, "b": 10.869, "c": 15.601}, "sites": [["K", "4a", 0, 0, 0.25], ["K", "4d", 0.5, 0, 0], ["Au", "8g", 0, 0.3633, 0.25], ["S", "8j", 0.0669, 0.161, 0], ["S", "16k", 0.2006, 0.3608, 0.1493], ["S", "16k", 0.2086, 0.1795, 0.1072]], "relaxed_in": "r²SCAN", "starting_structure": "a measured one from the Crystallography Open Database"}, "values": {"host_band_gap_eV": 2.62, "stable_charges": [1, 0, -1], "transition_levels": [{"charges": "+1/0", "above_valence_band_eV": 0.73, "below_conduction_band_eV": 1.88}, {"charges": "0/-1", "above_valence_band_eV": 1.84, "below_conduction_band_eV": 0.78}]}, "ground_state": {"method": "r²SCAN", "program": "our DFT code", "energy_above_hull_meV_per_atom": 0, "magnetic_order": "none"}, "notes_on_the_results": {"notes": ["Charges from +1 to −1 were calculated, in a supercell of 56 atoms whose images lie 10.4 Å apart. There, at one mean-value k-point, away from Γ, VASP relaxed 16 defect structures with PBEsol, and then, with r²SCAN, the best at each charge that the defect held. A relaxation stops, often at its first step in the second functional, once it is predicted to gain under 4 meV more in the first or 8 meV in the second, and that gain is counted. One that runs out of steps may have up to 50 meV left. The size correction (after Kumagai and Oba) uses a static permittivity of 5.6 to 8.1 by axis. Of three sites it is on the one that is lowest at a charge of +1, by 0.03 and 0.66 eV in PBEsol. Its other charges were started only there, and on another site its levels may differ.", "VASP then ran HSE06 on three of the defect's structures and on the perfect cell, with the atoms held. Those are the states that were stable in r²SCAN or might become so, and the hybrid hasn't tested any other charge. The valence-band top is the perfect cell's highest level, moved by r²SCAN's step from its k-point to the true top, and the gap of 2.6 eV is HSE06's by our DFT code. These values leave out spin–orbit coupling, which narrows the ground state's gap by 0.06 eV.", "As the Fermi level rises through the gap, the defect's charge goes from +1 to 0, then −1. (+1/0) lies 0.73 eV above the valence-band top and 1.88 eV below the conduction-band bottom. (0/−1) lies 1.84 eV above the valence-band top and 0.78 eV below the conduction-band bottom.", "Counting from the valence-band top, the study from r²SCAN's energies, in the same gap, has (+1/0) at 0.90 eV; (0/−1) at 1.69 eV.", "At a charge of +1, it has 1 S at 2.36 Å, where S had 2 S at 2.07 Å (of which 1 S is now 3.06 Å away), and lies 0.4 Å off the site, and one S atom has moved 0.9 Å away from the defect's site. At a charge of 0, with one unpaired electron and 66% of the atoms' spin on one S and one Au, it has 1 S at 2.22 Å, where S had 2 S at 2.07 Å (of which 1 S is now 3.35 Å away), and lies 0.7 Å off the site, and 2 S atoms have moved 0.6 to 0.7 Å away from the defect's site. At a charge of −1, with two unpaired electrons and 64% of the atoms' spin on two S and two Au, it has 4 K at 3.11 to 3.64 Å and 3 S at 3.23 to 3.40 Å, where S had 2 S at 2.07 Å, and lies 0.4 Å off the site, and 2 S atoms have moved 0.9 to 1.1 Å away from the defect's site.", "HSE06 often makes so wide a gap too narrow, by a few tenths of an eV or, in the widest, by over 2 eV, so levels may lie further from one edge or both than is given, and one just inside the true gap may be missed."], "on_the_method": {"known_error": "Twenty donors' levels were 0.13 eV from measured ones on average, but the eight deeper than 0.1 eV were 0.3 off and the worst 1.2."}}, "run_times": {"this_property": ["Our DFT code, r²SCAN single point (28 atoms, 16 k-points): 8 s on 4 vCPUs (AMD EPYC).", "Our DFT code, HSE06 single point (28 atoms, 16 k-points): 84 s on 32 vCPUs (Intel Xeon).", "Our DFT code, r²SCAN single point with band energies (28 atoms, 36 k-points, bands at 4 k-points): 13 s on 16 vCPUs (Intel Xeon).", "Our DFT code, r²SCAN DFPT Γ-point phonons, permittivity and Born charges with their ground state (28 atoms, 24 k-points, further k-points of its own for the field's response): 2.3 min on 16 vCPUs (AMD EPYC).", "pydefect, finite-size charge corrections, 17 runs: 2 to 3 s each on 4 vCPUs, summing to 40 s.", "Its runs, timed or not, include those on the perfect crystal, and the semilocal search for the defect's structures."]}}